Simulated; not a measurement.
{"subject": "Diffusion of one Rh adatom at an A step (with a square microfacet), with Ta in every second site of its edge, of Rh(111)", "series": ["Rh adatoms at an A step (with a square microfacet) of Rh(111), with a solute in its edge, in which the solute changes"], "substrate": "The cell has Rh₇₈Ta₂ and one adatom, in 10.69 × 11.02 Å at 90°, and is 24.1 Å high. It was cut from the fcc crystal (a = 3.780 Å in PBEsol), with close-packed rows along x, and its lowest 40 atoms are held. The slab is the vicinal (3 2 2) face, whose straight steps have no kinks and lie only four or five rows apart. The added element's arrangement is a chosen model, and wasn't compared with others, such as mixed, clustered or misfitted ones. The clean slab was relaxed in each semilocal method, also from one random shake, which found nothing lower by over 0.02 eV. No other reconstruction was tried, whatever the real face does.", "method": {"PBEsol": "Plane-wave PAW in the DFT code, with a cutoff of 420 eV (the middle of a smooth one), 3 × 3 k-points centred on Γ, Gaussian smearing of 0.15 eV extrapolated to zero, and a dipole correction. Sites and saddles were run without spin, unless a test of each found a lower magnetic state. Each site and saddle is converged to 0.03 eV/Å on DFT's own forces, and each saddle's DFT curvature along its path is negative or nearly zero, unless a doubt says otherwise. Forces had an SCF tolerance of 1e-6 eV an atom, which is looser than the default. Each energy had the default, and the program's search for lower electronic states. In a magnetic slab that search keeps the order of the slab's moments.", "r²SCAN+rVV10": "Converged in the same way at its own lattice constant (+0.2%), with a cutoff of 450 eV. Its points began at PBEsol's, and it had no search of its own for other sites or paths.", "RPBE": "Converged in the same way at its own lattice constant (+1.9%), with a cutoff of 420 eV. Its points began at PBEsol's, and it had no search of its own for other sites or paths.", "search": "The learned potential PET-MAD-S v1.6.0, corrected to this case's 41 PBEsol points, proposed the structures. From 26 unlike places it found 6 sites and traced 5 paths between sites, and 4 exchanges with one surface atom, of which DFT followed the lowest if it came within about 0.6 eV of the hops. Every energy here is DFT's, but which sites a saddle joins, and the stability of each point in other directions, rest on that corrected potential.", "left_out": "The energies have no zero-point or thermal part, and no spin–orbit coupling. The cell is neutral, and the surface has no defects but those named."}, "known_errors": ["Against 5 measured barriers along steps, r²SCAN+rVV10's median error is 35% (0.27 eV), and against 10 measured Ehrlich–Schwoebel barriers it is 0.15 eV (120% of their mean size), with 0.68 eV the worst. PBEsol's are 39% and 136%, and RPBE's 30% and 98%. Always guessing the median measured value would err by 18% and 0.05 eV (44%), so both miss our marks. It was noticed afterwards that one measured descent probably counts from a trap at the step's brink. Counted so, r²SCAN+rVV10's median error falls to 0.10 eV (85%), which still misses. Real steps have kinks, at which descent can be easier. On flat faces, mostly of metals, r²SCAN+rVV10's barriers have a median error of 26% against 87 measurements, which misses our mark of 20%.", "Against 26 measured adsorption energies of metal atoms, nearly all on metals, r²SCAN+rVV10's median error is 26% (0.53 eV; always guessing the measured median gives 15%), and it binds too strongly in 21. That misses our mark of 10%.", "A harder search from other starts, begun on another potential, was made for 7 random cases of this sort (1 slower one had not ended, and may do worse). It changed none of 27 barriers by over 0.03 eV, and 1 more had a value in only one of the searches. Rearranged structures are only met by chance, and it met one over 0.1 eV below the usual search's lowest in none of those cases.", "In 4 random cases at steps, one more layer with a finer k-mesh and more vacuum changed barriers by a mean of 0.02 eV (4% of their mean size) and at most 0.05 eV, and adsorption energies by a mean of 0.01 eV (1% or less of their mean size) and at most 0.01 eV. It changed one case's Ehrlich–Schwoebel barriers by more, from +0.09 to -0.06 eV by a hop, and from -0.07 to -0.16 by exchange. Wider terraces weren't tried. "], "meanings": "An adsorption energy is from the clean slab and the free atom, and is negative where the atom binds. The terrace's hop runs along the step, between the first and second rows behind the edge's own. A barrier for descending counts from the lowest site at the brink, or from the terrace's if the brink has none. An Ehrlich–Schwoebel barrier is the descent's saddle less that of the terrace's hop. In an exchange the adatom takes the place of an atom of the edge, and pushes it out to the step's foot. Exchange on the terrace and along the foot isn't covered, though on some (100) faces it is the terrace's easier move.", "doubts": ["Some of these results are doubtful; see the notes after them."], "energies_eV": {"barrier for hopping along the step's foot": {"PBEsol": 1.0, "r²SCAN+rVV10": 1.001, "RPBE": 0.949}, "barrier for descending by a hop": {"PBEsol": 0.661, "r²SCAN+rVV10": 0.597, "RPBE": 0.49}, "Ehrlich–Schwoebel barrier, by a hop": {"PBEsol": -0.222, "r²SCAN+rVV10": -0.221, "RPBE": -0.394}, "barrier for descending by exchange": {"PBEsol": 0.466, "r²SCAN+rVV10": 0.434, "RPBE": 0.566}, "Ehrlich–Schwoebel barrier, by exchange": {"PBEsol": -0.417, "r²SCAN+rVV10": -0.384, "RPBE": -0.318}, "energy at the step's foot, from the terrace": {"PBEsol": -1.598, "r²SCAN+rVV10": -1.538, "RPBE": -1.367}, "adsorption energy at the step's foot": {"PBEsol": -6.652, "r²SCAN+rVV10": -5.839, "RPBE": -5.117}}, "agreement_between_methods": ["The barrier for hopping along the step's foot spans 0.052 eV among these 3 methods, or 5% of their mean size.", "The adsorption energy at the step's foot spans 1.535 eV among these 3 methods, or 26% of their mean size.", "Of descent by a hop and descent by exchange, descent by a hop is lower in RPBE, while descent by exchange is lower in PBEsol and r²SCAN+rVV10.", "They agree on the sign of each energy that more than one of them gives."], "rates_per_second": {"about": "At 25, 100, 250 and 400 °C, for crossing one copy of that saddle from the site that its barrier counts from, by transition-state theory with no tunnelling or recrossing. Every method takes PBEsol's prefactors, which treat the adatom alone, on a held slab, as a quantum harmonic oscillator. The prefactors haven't been checked against measurements, and an error of 0.1 eV in a barrier changes a rate 49-fold at 25 °C and 5.6-fold at 400 °C.", "hopping on the terrace": {"prefactor": "2.2e12, 2.2e12, 2.2e12, 2.2e12 (from vibrations of 2.7, 2.9 and 5.8 THz at the site, and 3.5 and 5.9 THz across the saddle)", "PBEsol": "2.6e8, 1.6e9, 1.3e10, 4.0e10", "r²SCAN+rVV10": "5.5e8, 2.9e9, 2.0e10, 5.6e10", "RPBE": "6.7e8, 3.4e9, 2.2e10, 6.1e10", "fastest_over_slowest": "2.5, 2.1, 1.7, 1.5"}, "hopping along the step's foot": {"prefactor": "4.3e12, 4.2e12, 4.2e12, 4.2e12 (from vibrations of 3.4, 3.8 and 5.6 THz at the site, and 3.1 and 5.7 THz across the saddle)", "PBEsol": "5.3e-5, 1.3e-1, 9.8e2, 1.4e5", "r²SCAN+rVV10": "5.1e-5, 1.3e-1, 9.6e2, 1.3e5", "RPBE": "3.9e-4, 6.5e-1, 3.0e3, 3.3e5", "fastest_over_slowest": "7.6, 5, 3.2, 2.5"}, "descending by a hop": {"prefactor": "2.5e12, 2.5e12, 2.5e12, 2.5e12 (from vibrations of 2.7, 3.1 and 6.3 THz at the site, and 3.4 and 6.4 THz across the saddle)", "PBEsol": "1.7e1, 2.9e3, 1.1e6, 2.8e7", "r²SCAN+rVV10": "2.0e2, 2.1e4, 4.4e6, 8.4e7", "RPBE": "1.3e4, 6.0e5, 4.7e7, 5.3e8", "fastest_over_slowest": "7.8e2, 2.0e2, 44, 19"}, "descending by exchange": {"prefactor": "2.2e12, 2.2e12, 2.2e12, 2.2e12 (assumed to be that for hopping on the terrace, so these rates may be tenfold off or more)", "PBEsol": "2.9e4, 1.1e6, 7.1e7, 7.1e8", "r²SCAN+rVV10": "1.0e5, 3.0e6, 1.5e8, 1.2e9", "RPBE": "6.0e2, 5.0e4, 7.8e6, 1.3e8", "fastest_over_slowest": "1.7e2, 61, 19, 9.7"}}, "sites_and_saddles_in_PBEsol": {"terrace site": {"nearest_neighbours_A": "1 Rh at 2.42, 1 Rh at 2.46, 1 Rh at 2.47", "distance_beyond_the_edge's_row_A": -3.11, "height_over_the_edge's_row_A": 1.84, "most_displaced_atom_of_the_slab": "Rh, by 0.10 Å", "adatom's_Bader_charge_e": -0.03, "adatom's_Hirshfeld_moment_muB": 0.0, "change_in_the_work_function_eV": -0.3, "atoms_around_the_adatom_A": "Rh 0.00 0.00 0.00; Rh 0.00 1.22 -2.09; Rh 1.40 -1.23 -1.61; Rh -1.40 -1.23 -1.61; Rh 2.68 1.08 -2.08; Rh -2.68 1.08 -2.08; Rh 0.00 -3.46 -1.18; Rh 0.00 -0.85 -3.92"}, "saddle on the terrace": {"nearest_neighbours_A": "1 Rh at 2.38, 1 Rh at 2.39", "distance_beyond_the_edge's_row_A": -3.47, "height_over_the_edge's_row_A": 1.9, "most_displaced_atom_of_the_slab": "Rh, by 0.13 Å", "adatom's_Bader_charge_e": -0.02, "adatom's_Hirshfeld_moment_muB": 0.0, "change_in_the_work_function_eV": -0.29, "adatom's_rough_share_of_the_motion_along_the_path": 0.95, "atoms_around_the_adatom_A": "Rh 0.00 0.00 0.00; Rh 0.72 0.82 -2.12; Rh -0.72 -1.62 -1.61; Rh -1.95 0.77 -2.02; Rh 1.97 -1.48 -1.57; Rh -0.66 3.03 -2.56; Rh -3.36 -1.54 -1.63; Ta 0.70 -3.78 -1.26; Rh 3.38 0.79 -2.09; Rh 0.69 -1.20 -3.91"}, "site at the brink": {"energy_over_the_terrace_site_eV": -0.651, "nearest_neighbours_A": "1 Ta at 2.35, 2 Rh at 2.51", "distance_beyond_the_edge's_row_A": -0.64, "height_over_the_edge's_row_A": 1.83, "most_displaced_atom_of_the_slab": "Ta, by 0.17 Å", "adatom's_Bader_charge_e": -0.33, "adatom's_Hirshfeld_moment_muB": 0.0, "change_in_the_work_function_eV": -0.18, "atoms_around_the_adatom_A": "Rh 0.00 0.00 0.00; Ta -1.28 -1.06 -1.66; Rh 0.20 1.33 -2.13; Rh 1.61 -1.03 -1.64; Rh -2.47 1.24 -2.11; Rh 2.87 1.27 -2.12; Rh 0.17 -0.71 -3.89"}, "saddle of the descent by a hop": {"energy_over_the_terrace_site_eV": 0.01, "nearest_neighbours_A": "1 Ta at 2.28, 1 Rh at 2.46", "distance_beyond_the_edge's_row_A": 0.95, "height_over_the_edge's_row_A": 1.67, "most_displaced_atom_of_the_slab": "Ta, by 0.13 Å", "adatom's_Bader_charge_e": -0.33, "adatom's_Hirshfeld_moment_muB": 0.0, "change_in_the_work_function_eV": -0.12, "adatom's_rough_share_of_the_motion_along_the_path": 0.97, "atoms_around_the_adatom_A": "Rh 0.00 0.00 0.00; Ta 1.27 0.57 -1.80; Rh -1.57 0.61 -1.79; Rh -0.13 2.82 -2.27; Rh 1.21 -1.39 -3.51; Rh -1.48 -1.38 -3.53; Rh -0.12 0.87 -4.07"}, "saddle of the descent by exchange": {"energy_over_the_terrace_site_eV": -0.185, "nearest_neighbours_A": "1 Ta at 2.32", "distance_beyond_the_edge's_row_A": -0.4, "height_over_the_edge's_row_A": 1.02, "most_displaced_atom_of_the_slab": "Ta, by 1.62 Å, with its neighbours 1 Rh at 2.32, 1 Rh at 2.33, 1 Rh at 2.42, 1 Rh at 2.61 Å", "adatom's_Bader_charge_e": -0.35, "adatom's_Hirshfeld_moment_muB": 0.0, "change_in_the_work_function_eV": -0.11, "adatom's_rough_share_of_the_motion_along_the_path": 0.4, "atoms_around_the_adatom_A": "Rh 0.00 0.00 0.00; Ta -0.96 -1.95 -0.81; Rh 1.27 1.73 -1.42; Rh -1.43 1.70 -1.37; Rh 2.49 -0.56 -0.93; Rh -2.87 -0.47 -0.84; Rh -1.40 -0.32 -3.11; Rh 1.25 -0.32 -3.19; Rh 0.02 -2.64 -2.80; Rh -0.09 1.96 -3.64"}, "site at the step's foot": {"energy_over_the_terrace_site_eV": -1.598, "nearest_neighbours_A": "1 Ta at 2.50, 2 Rh at 2.56, 1 Rh at 2.58", "distance_beyond_the_edge's_row_A": 2.18, "height_over_the_edge's_row_A": 0.0, "most_displaced_atom_of_the_slab": "Rh, by 0.10 Å", "adatom's_Bader_charge_e": -0.24, "adatom's_Hirshfeld_moment_muB": 0.0, "change_in_the_work_function_eV": -0.03, "atoms_around_the_adatom_A": "Rh 0.00 0.00 0.00; Ta 1.32 2.08 -0.48; Rh 1.32 0.14 -2.18; Rh -1.39 0.14 -2.15; Rh -1.42 2.11 -0.41; Rh -0.03 -2.11 -1.77; Rh -0.02 2.42 -2.67; Rh 2.64 -2.12 -1.80; Rh -2.72 -2.12 -1.80"}, "saddle along the step's foot": {"energy_over_the_terrace_site_eV": -0.597, "nearest_neighbours_A": "1 Rh at 2.40, 1 Rh at 2.57, 2 Rh at 2.65", "distance_beyond_the_edge's_row_A": 2.73, "height_over_the_edge's_row_A": -0.16, "most_displaced_atom_of_the_slab": "Rh, by 0.18 Å", "adatom's_Bader_charge_e": -0.04, "adatom's_Hirshfeld_moment_muB": 0.0, "change_in_the_work_function_eV": -0.06, "adatom's_rough_share_of_the_motion_along_the_path": 0.94, "atoms_around_the_adatom_A": "Rh 0.00 0.00 0.00; Rh 0.00 0.74 -2.28; Rh 0.00 2.54 -0.39; Rh 1.33 -1.53 -1.70; Rh -1.33 -1.53 -1.70; Rh 2.68 0.73 -2.03; Rh -2.68 0.73 -2.03; Ta 2.66 2.70 -0.45; Ta -2.66 2.70 -0.45; Rh 0.00 -3.78 -1.28"}}, "clean_surface": {"work_function_eV": {"PBEsol": 4.83, "r²SCAN+rVV10": 4.8, "RPBE": 4.54}, "largest_Hirshfeld_moment_of_an_atom_muB": {"PBEsol": 0.0, "r²SCAN+rVV10": 0.74, "RPBE": 0.0}}, "free_atom": {"moment_muB": {"PBEsol": 3.0, "r²SCAN+rVV10": 3.0, "RPBE": 3.0}}, "notes_on_the_results": {"doubts": ["For the saddle along the step's foot, the program warned in r²SCAN+rVV10 that it couldn't confirm the electronic state as the lowest.", "The clean slab is magnetic in r²SCAN+rVV10 (up to 0.74 μB on an atom), but not in PBEsol and RPBE. That magnetism may be an error of the functional, which its values then carry."]}, "run_times": ["r²SCAN+rVV10 relaxation of a bulk metal in the DFT code (1 atoms): 9 s on 8 vCPUs (AMD EPYC).", "r²SCAN+rVV10 relaxation of a clean slab (80 atoms): 2,503 s on 16 vCPUs (AMD EPYC).", "PBEsol relaxation of a bulk metal in the DFT code (1 atoms): 8 s on 8 vCPUs (AMD EPYC).", "PBEsol relaxation of a clean slab, 2 runs (80 atoms): 408 to 595 s each on 16 vCPUs (AMD EPYC, Intel Xeon).", "search for sites and paths on the learned potential PET-MAD-S v1.6.0 (81 atoms): 541 s on 8 vCPUs (Intel Xeon).", "PBEsol single points that steer the search in the DFT code, 9 runs (81 atoms): 80 to 493 s each on 16 vCPUs (AMD EPYC, Intel Xeon).", "search for sites and paths on the learned potential PET-MAD-S v1.6.0, corrected to the DFT points so far, 3 runs (81 atoms): 155 to 783 s each on 8 vCPUs (AMD EPYC).", "PBEsol points that settle a minimum, and its search for lower states, in the DFT code, 3 runs (81 atoms): 482 to 648 s each on 16 vCPUs (AMD EPYC, Intel Xeon).", "PBEsol points that settle a saddle, and its search for lower states, in the DFT code, 6 runs (81 atoms): 380 to 1,347 s each on 16 vCPUs (AMD EPYC, Intel Xeon).", "PBEsol single point of a clean slab, with the search for lower states, in the DFT code (80 atoms): 552 s on 16 vCPUs (Intel Xeon).", "PBEsol states of a free atom in the DFT code (1 atoms): 15 s on 8 vCPUs (AMD EPYC).", "PBEsol single points for the adatom's vibrations in the DFT code, 6 runs (81 atoms): 267 to 550 s each on 16 vCPUs (AMD EPYC, Intel Xeon).", "r²SCAN+rVV10 single point of a clean slab, with the search for lower states, in the DFT code (80 atoms): 779 s on 16 vCPUs (AMD EPYC).", "r²SCAN+rVV10 states of a free atom in the DFT code (1 atoms): 35 s on 8 vCPUs (AMD EPYC).", "r²SCAN+rVV10 points that settle a minimum, and its search for lower states, in the DFT code, 3 runs (81 atoms): 1,021 to 1,142 s each on 16 vCPUs (AMD EPYC, Intel Xeon).", "r²SCAN+rVV10 points that settle a saddle, and its search for lower states, in the DFT code, 5 runs (81 atoms): 1,347 to 4,822 s each on 16 vCPUs (AMD EPYC, Intel Xeon).", "RPBE relaxation of a bulk metal in the DFT code (1 atoms): 8 s on 8 vCPUs (AMD EPYC).", "RPBE relaxation of a clean slab, 2 runs (80 atoms): 316 to 446 s each on 16 vCPUs (AMD EPYC, Intel Xeon).", "RPBE single point of a clean slab, with the search for lower states, in the DFT code (80 atoms): 604 s on 16 vCPUs (AMD EPYC).", "RPBE states of a free atom in the DFT code (1 atoms): 13 s on 8 vCPUs (AMD EPYC).", "RPBE points that settle a minimum, and its search for lower states, in the DFT code, 3 runs (81 atoms): 567 to 631 s each on 16 vCPUs (AMD EPYC).", "RPBE points that settle a saddle, and its search for lower states, in the DFT code, 5 runs (81 atoms): 556 to 1,141 s each on 16 vCPUs (AMD EPYC, Intel Xeon)."]}